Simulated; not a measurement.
{"compound": "Tl4(OtBu)4", "formula": "C16H36O4Tl4", "g_per_mol": 1110.0, "ligands_with_charges_guessed_from_their_bond_lengths": {"OtBu": "CC(C)(C)[O-], bound by 1 O to 3 metal atoms"}, "crystal": "The start is a measured structure (at 173 K, Blasberg et al., 2010, doi:10.1107/S1600536810047550; COD 2228446). As it's used here, it's in P-43n and is made of molecules, with 8 C16H36O4Tl4 in a primitive cell.", "method": "Plane-wave PAW DFT in VASP 6.6.1, at 520 eV, without spin–orbit coupling. rev-vdW-DF2 relaxed the crystal, with its cell and in its starting symmetry unless a mode at Γ proved clearly unstable, and the free molecule. r²SCAN-D4, r²SCAN+rVV10 and, in all but the dearest crystals, PBE0-D4 are single points on those structures. The compound is taken to stay this crystal and to evaporate whole: melting, other crystal forms, the loss of a ligand and decomposition weren't calculated, so a value doesn't show that it can be sublimed. Each molecule is in a cube that keeps it over 9 Å from its images, with a dipole correction. The crystal's k-mesh is 1×1×1 for its energies, in a primitive cell of 17.2×17.2×17.2 Å, and repeats over at least 10.5 Å for its relaxation. PBE0's exact exchange is cut off at 7 Å in both phases. No other size of molecule was tried in the vapour. Its vibrations weren't calculated, so it has no vapour pressure, and the crystal's stability is untested.", "known_errors": ["In a check against measurements, rev-vdW-DF2 met our marks for enthalpies and temperatures, but missed our mark for changes between like compounds. They're mostly halides, carbonyls, cyclopentadienyls and β-diketonates, with no amide or alkoxide. Some vibrations, single points and gases' shapes were redone after its first scores.", "On 69 measured crystals the enthalpy's mean error was 13% in rev-vdW-DF2, 13% in r²SCAN-D4, 19% in r²SCAN+rVV10 and 11% in PBE0-D4, with biases of +8%, +3%, +17% and +3%. Part of that is the measurements', as two of one compound differ by 13% on average, in the 39 that have several. In rev-vdW-DF2 the change between 92 like pairs was off by 14 kJ/mol (81% of its mean size), with the right sign in 40 of the 53 changes of 10 kJ/mol or more.", "On 29, the kelvins at which a measured pressure is reached were off by 8%, 12%, 8% and 12%, in that order of methods, and the pressures by a mean 1.0, 1.6, 1.0 and 1.7 powers of ten. For the 16 metal-organics, hypothetical packings included, log10 of the calculated pressure over the measured one averaged +1.2, +1.9, +0.1 and +2.4, and 9 M(acac)3's entropies of sublimation were 12 to 20% too high, which r²SCAN+rVV10's high enthalpies offset.", "Hypothetical packings were off by 24% in 25 enthalpies and 15% in 6 temperatures, in rev-vdW-DF2. The worst temperature, ZrBr4's, was off by -44%.", "A second DFT program, our DFT code, repeated 44 early crystals' static energies on the same structures. It differed by a mean 1.5% in r²SCAN+rVV10, but was always lower in rev-vdW-DF2: by 4 to 7% for compounds with carbon, and by up to 18% for halides.", "In small crystals, 680 eV (six tested) or finer grids (five) moved the static energies by 0.6% at most. Another 3 Å on the least vacuum and the mesh's least repeat (eleven) moved them by up to 0.3%, or 2% in SbI3. A larger cell for the vibrations moved six crystals' entropies by up to 1.6%, and their lowest optical modes by up to 7%, but in 39 whose first cell had forces of over 0.04 eV/Å it moved the entropy by up to 6%, and in 17 of those a low mode by 10 to 58%. ", "For a random 30 early molecules of over 35 atoms, a longer search of the gas's shapes, from another seed, gained at most 0.6 kJ/mol (0.3% of the static energy). "], "spin": {"net_unpaired_electrons": "0", "about": "No other spin of the crystal's own molecule was calculated. The monomer's spin was chosen separately."}, "sublimation": [{"change": "Tl4(OtBu)4, crystal → Tl4(OtBu)4, gas", "static_energy_kJ_per_mol": {"rev-vdW-DF2": 115.2, "r²SCAN-D4": 109.8, "r²SCAN+rVV10": 121.3, "PBE0-D4": 122.9, "range": "13.1 kJ/mol, 11% of their mean size"}, "enthalpy_at_298_K_kJ_per_mol_guessed_as_2RT_less": {"rev-vdW-DF2": 110.2, "r²SCAN-D4": 104.9, "r²SCAN+rVV10": 116.3, "PBE0-D4": 117.9, "range": "13.0 kJ/mol, 12% of their mean size"}}, {"change": "1/4 Tl4(OtBu)4, crystal → TlC4H9O (the monomer), gas", "static_energy_kJ_per_mol": {"rev-vdW-DF2": 134.8, "r²SCAN-D4": 143.1, "r²SCAN+rVV10": 152.2, "PBE0-D4": 141.2, "range": "17.4 kJ/mol, 12% of their mean size"}, "enthalpy_at_298_K_kJ_per_mol_guessed_as_2RT_less": {"rev-vdW-DF2": 129.9, "r²SCAN-D4": 138.1, "r²SCAN+rVV10": 147.2, "PBE0-D4": 136.2, "range": "17.3 kJ/mol, 13% of their mean size"}}], "parts_of_the_first_static_energy_kJ_per_mol": {"parting_the_rigid_molecules_in_rev-vdW-DF2": 122.8, "their_relaxing_in_the_gas_in_rev-vdW-DF2": -7.6, "the_D4_term_of_r²SCAN-D4": 88.5, "the_D4_term_of_PBE0-D4": 146.4}, "in_rev-vdW-DF2": {"mean_bonds_Å": {"measured": {"Tl–O": 2.488}, "relaxed_crystal": {"Tl–O": 2.521}, "gas": {"Tl–O": 2.518}}, "crystal": {"density_g_per_cm3": 2.909, "short_contacts_between_molecules_Å": {"H···H": 2.17, "C···H": 2.97, "C···C": 3.96, "Tl···C": 3.93}, "space_group": "P-43n", "hall_symbol": "P -4n 2 3", "cell_Å_and_degrees": [17.178, 17.178, 17.178, 90.0, 90.0, 90.0], "fractional_sites": "Tl 0.6663 0.9185 0.5728; Tl 0.4203 0.4203 0.4203; O 0.8124 0.9289 0.5642; O 0.5656 0.4344 0.4344; C 0.9417 0.8965 0.6121; C 0.8441 0.7924 0.5813; C 0.8241 0.8802 0.6965; C 0.8547 0.8756 0.6125; C 0.6995 0.3968 0.4094; C 0.6137 0.3863 0.3863; H 0.9511 0.9545 0.6378; H 0.9640 0.8973 0.5519; H 0.9763 0.8541 0.6457; H 0.7817 0.7774 0.5780; H 0.8730 0.7491 0.6190; H 0.8691 0.7870 0.5224; H 0.8257 0.9410 0.7174; H 0.8594 0.8444 0.7365; H 0.7634 0.8595 0.7001; H 0.7165 0.4587 0.4052; H 0.7385 0.3628 0.3714; H 0.7095 0.3776 0.4699"}, "gas": {"Tl4(OtBu)4": {"search": "The learned potential OrbMol-v2 relaxed 24 shaken starts, with any groups turned, and no other isomer tried. DFT relaxed the shape that it has in the crystal's start, and the potential's lowest. They ended within 0.3 kJ/mol.", "ligand_atoms_at_bonding_distance": "Tl has 3 O (×4)", "dipole_D": 0.0, "structure_Å": "Tl -2.197 -0.469 0.754; Tl 0.143 -0.422 -2.327; Tl 1.542 -1.383 1.150; Tl 0.512 2.274 0.423; O -0.422 -1.874 -0.348; O -1.270 1.140 -0.948; O -0.118 0.348 1.917; O 1.810 0.386 -0.621; C 0.472 -3.932 -1.277; C -1.953 -3.338 -1.534; C -1.046 -3.962 0.722; C -2.964 2.850 -0.632; C -1.446 2.881 -2.631; C -3.203 1.101 -2.416; C -1.267 1.684 3.587; C -0.599 -0.689 4.059; C 1.158 1.091 3.845; C 3.759 -0.603 -1.678; C 3.998 1.147 0.106; C 3.091 1.771 -2.150; C -0.731 -3.252 -0.605; C -2.204 1.978 -1.644; C -0.205 0.604 3.327; C 3.141 0.670 -1.078; H 1.360 -3.879 -0.626; H 0.715 -3.435 -2.230; H 0.267 -4.994 -1.488; H -2.828 -2.854 -1.070; H -2.219 -4.386 -1.751; H -1.748 -2.833 -2.491; H -0.181 -3.909 1.404; H -1.289 -5.025 0.561; H -1.906 -3.487 1.221; H -3.514 2.221 0.086; H -2.264 3.486 -0.067; H -3.692 3.508 -1.136; H -0.893 2.273 -3.365; H -2.136 3.539 -3.185; H -0.723 3.517 -2.096; H -3.756 0.444 -1.725; H -3.937 1.715 -2.964; H -2.677 0.465 -3.147; H -1.003 2.620 3.068; H -2.253 1.354 3.221; H -1.360 1.905 4.663; H 0.151 -1.478 3.883; H -0.675 -0.527 5.147; H -1.574 -1.056 3.700; H 1.460 2.017 3.329; H 1.126 1.297 4.927; H 1.935 0.330 3.665; H 3.157 -0.962 -2.529; H 3.802 -1.405 -0.924; H 4.784 -0.419 -2.040; H 3.569 2.059 0.552; H 5.029 1.374 -0.211; H 4.045 0.371 0.887; H 2.478 1.448 -3.008; H 4.099 2.013 -2.524; H 2.648 2.692 -1.739"}, "TlC4H9O (the monomer)": {"search": "The learned potential OrbMol-v2 relaxed 24 shaken starts, with its groups turned and its ligands swung about the metal. DFT relaxed the shape that it has in the crystal's start, and the potential's lowest. They ended within 0.3 kJ/mol.", "net_unpaired_electrons": 0, "ligand_atoms_at_bonding_distance": "Tl has 1 O", "dipole_D": 2.59, "structure_Å": "Tl 0.617 -0.203 0.613; O -0.474 0.064 -1.231; C -1.433 1.705 -2.691; C -2.457 -0.577 -2.416; C -2.562 1.085 -0.532; C -1.713 0.563 -1.702; H -0.893 2.519 -2.182; H -0.803 1.337 -3.514; H -2.365 2.114 -3.115; H -2.650 -1.399 -1.709; H -3.420 -0.237 -2.831; H -1.837 -0.968 -3.236; H -2.027 1.896 -0.011; H -3.534 1.480 -0.870; H -2.756 0.270 0.186"}}}, "run_times": ["r²SCAN single point on a molecule, to choose its spin, in VASP, 2 runs (15 to 60 atoms): 43 to 82 s each on 16 vCPUs (AMD EPYC, Intel Xeon).", "rev-vdW-DF2 relaxation of a crystal and its cell in VASP (480 atoms): 6,803 s on 32 vCPUs (Intel Xeon).", "single points on a crystal, up to r²SCAN+rVV10, in VASP (480 atoms): 2,066 s on 32 vCPUs (AMD EPYC).", "single points on a crystal, up to PBE0, in VASP (480 atoms): 10,468 s on 32 vCPUs (AMD EPYC).", "rev-vdW-DF2 single point on a molecule in its crystal's shape, in VASP, 2 runs (60 atoms): 179 to 187 s each on 16 vCPUs (AMD EPYC).", "a search of a molecule's shapes, with the learned potential OrbMol-v2, 2 runs (15 to 60 atoms): 29 to 130 s each on 8 vCPUs (AMD EPYC).", "rev-vdW-DF2 relaxation of a molecule in VASP, 4 runs (15 to 60 atoms): 251 to 768 s each on 16 vCPUs (AMD EPYC, Intel Xeon).", "single points on a molecule, up to r²SCAN+rVV10, in VASP, 2 runs (15 to 60 atoms): 161 to 549 s each on 16 vCPUs (AMD EPYC, Intel Xeon).", "single points on a molecule, up to PBE0, in VASP, 2 runs (15 to 60 atoms): 108 to 1,151 s each on 16 vCPUs (AMD EPYC, Intel Xeon)."]}